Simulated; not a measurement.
{"formula": "Cs2AgFeCl6", "space_group": "Fm-3m", "property": "magnetic ground state among collinear orders", "method": {"name": "r²SCAN+U+rVV10 (U = 2.5 eV on Fe)", "program": "dft", "known_error": "On oxides and halides with a U in our tests, it told rightly whether a magnet has a net moment or is an antiferromagnet in 158 of 184, missed measured ordered moments by 0.3 μB on average, and gave an order to 10 of 11 that really have none. Its competing phases and elements may have used any of our builds. Put on one zero, their energies agreed within 0.13 meV per atom in nine of ten, but about one magnetic run in fifty ended in another state."}, "notes": ["The moments are spins alone, and a site's is that within a sphere whose radius is about 0.4 of its atom's shortest bond.", "In our tests on five chlorides and bromides, the gap in r²SCAN with a U was up to 1.5 eV too narrow."], "caution": "Some of these results are doubtful; see the notes after them.", "values": {"magnetic_order": "antiferromagnetic", "kind_of_order_is_decided_in_this_method": true, "net_moment_μB_per_formula_unit": 0.0, "site_moments_μB": {"Fe": [4.01, -4.01], "Cl": [0.08, -0.08]}, "list_of_orders": [{"order": "the ground state's order (spins opposed in 2/3 of the Fe–Fe pairs at 7.21 Å)", "energy_meV_per_magnetic_atom": -45}, {"order": "spins opposed in half of the Fe–Fe pairs at 7.21 Å", "energy_meV_per_magnetic_atom": -36}, {"order": "parallel spins", "energy_meV_per_magnetic_atom": 0}, {"order": "no moments", "energy_meV_per_magnetic_atom": 3091}]}, "structure": {"cell": {"a": 10.191}, "sites": [["Cs", "8c", 0.25, 0.25, 0.25], ["Ag", "4a", 0, 0, 0], ["Fe", "4b", 0.5, 0.5, 0.5], ["Cl", "24e", 0.2636, 0, 0]], "relaxed_in": "r²SCAN+U+rVV10 (U = 2.5 eV on Fe)", "starting_structure": "a calculated one from the Alexandria database"}, "ground_state": {"method": "r²SCAN+U+rVV10", "program": "dft", "energy_above_hull_meV_per_atom": 0}, "notes_on_the_results": {"notes": ["By their coarse meshes of k-points, the list's energies can be several meV off.", "Spins are opposed in 2/3 of the Fe–Fe pairs at 7.21 Å and in none at 10.19 Å. The spins form alternating (100) layers, 5.1 Å apart. With its spins parallel, the net moment is 5.00 μB per formula unit, which counts the spin outside the spheres too.", "This is the lowest state found from four collinear starts. The list's distances and energies, per Fe, are from rougher runs with fewer k-points, on the structure relaxed from parallel spins. With the two compared states relaxed and with the full k-points, this state lies 46 meV per Fe below parallel spins. In the list, the state at +3091 is a metal.", "In its magnetic order, a distortion strains the crystal by up to 0.5% and shifts atoms by up to 0.02 Å, which is averaged out in the structure that is given."]}}